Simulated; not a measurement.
{"formula": "La2Sc2CBi2", "space_group": "I4/mmm", "property": "Bader charges", "method": {"name": "r²SCAN+rVV10, with Bader's analysis of the density", "program": "our DFT code", "known_error": "In our tests on over 100 crystals, our DFT code's and VASP's mean charges of an element differed by 0.01 e in the median, and by about 0.3 e at most, in perchlorates, where our DFT code's match a calculation with all the electrons."}, "notes": ["A Bader charge is not an oxidation state: in a salt it's usually smaller, and in an alloy it also counts how the atoms share the space.", "Our own script averages the atoms' charges, and gives any maximum of the density on a bond between two like atoms of a non-metal or metalloid to those atoms.", "Electrons between the atoms, as in an electride, count as an atom's unless the density has a maximum there.", "The values leave out spin–orbit coupling."], "caution": "The crystal's structure or ground state is in some doubt; see the notes after the results.", "structure": {"cell": {"a": 4.63, "c": 16.652}, "sites": [["La", "4e", 0, 0, 0.1616], ["Sc", "4c", 0, 0.5, 0], ["C", "2a", 0, 0, 0], ["Bi", "4e", 0, 0, 0.3699]], "relaxed_in": "r²SCAN+rVV10", "starting_structure": "a calculated one from the Alexandria database"}, "values": {"mean_charges_e": {"La": 1.36, "Sc": 1.55, "C": -2.18, "Bi": -1.82}, "mean_basin_volumes_Å3": {"La": 25.6, "Sc": 11.7, "C": 18.2, "Bi": 42.8}}, "ground_state": {"method": "r²SCAN+rVV10", "program": "our DFT code", "energy_above_hull_meV_per_atom": 0, "magnetic_order": "ferromagnetic", "kind_of_order_is_decided_in_this_method": false}, "notes_on_the_results": {"notes": ["The remaining notes are on the crystal's structure and ground state.", "The magnetic order is undecided, since a rougher run with opposed spins, which are slight within the atomic spheres, ended near or below parallel spins and wasn't followed up. DFT often gives a metal weak moments that the real one lacks, so this one's may not be real."]}, "run_times": {"this_property": ["Our DFT code, r²SCAN+rVV10 single point with Bader charges (7 atoms, 512 k-points, spin-polarised): 25 s on 16 vCPUs (AMD EPYC)."]}}